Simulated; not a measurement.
{"formula": "LaSc3Ni8", "space_group": "P3m1", "property": "plasma frequency and Fermi velocity", "method": {"name": "r²SCAN", "program": "The DFT code and BoltzTraP2 26.3.1", "known_error": "In our tests on 28 metals, its plasma frequencies missed the measured ones by 13% in the median and were mostly too high, most of all in the magnets Fe and FeSn, at 1.7 and 2.6 times the measured."}, "notes": ["BoltzTraP2 interpolated the bands from 991 irreducible k-points. The sums over the Fermi surface are at 300 K, without spin–orbit coupling. The plasma frequency is Drude's, unscreened. All electrons are taken to have one mean free path λ, which isn't calculated. Correlations that make electrons heavier are left out."], "structure": {"cell": {"a": 4.928, "c": 8.099}, "sites": [["La", "1a", 0, 0, 0], ["Sc", "1a", 0, 0, 0.381], ["Sc", "1b", "1/3", "2/3", 0.4896], ["Sc", "1b", "1/3", "2/3", 0.8498], ["Ni", "1c", "2/3", "1/3", 0.4294], ["Ni", "1c", "2/3", "1/3", 0.9281], ["Ni", "3d", 0.499, 0.501, 0.1917], ["Ni", "3d", 0.8319, 0.1681, 0.6727]], "relaxed_in": "r²SCAN", "starting_structure": "a calculated one from the Alexandria database"}, "values": {"plasma_frequency_eV": 2.35, "rms_fermi_velocity_1e5_m_per_s": 2.07, "resistivity_times_mean_free_path_1e-16_ohm_m2": 20.4, "lowest_plasma_frequency_eV": 1.99, "highest_plasma_frequency_eV": 2.94, "resistivity_times_mean_free_path_along_best_axis_1e-16_ohm_m2": 13.7, "resistivity_times_mean_free_path_along_worst_axis_1e-16_ohm_m2": 27.0}, "ground_state": {"method": "r²SCAN", "program": "dft", "energy_above_hull_meV_per_atom": 59, "magnetic_order": "none"}, "notes_on_the_results": {"notes": ["The plasma frequency is 1.99 eV in the ab plane and 2.94 along c, with a root mean square of 2.35. On their own k-mesh, these sums have 0.70 states per eV and atom at the Fermi level.", "The resistivity times λ is 27.0 × 10⁻¹⁶ Ω m² in the ab plane and 13.7 along c, with a harmonic mean of 20.4."]}, "run_times": {"this_property": ["r²SCAN single point with band energies (12 atoms, 320 k-points, bands at 54 k-points): 21 s on 4 vCPUs (AMD EPYC).", "r²SCAN single point with band energies, 7 runs (12 atoms, 320 k-points): from 21 s (bands at 320 k-points) to 64 s (bands at 348 k-points) on 16 vCPUs, summing to 4.3 min.", "BoltzTraP2, band interpolation and Boltzmann transport, 4 runs (12 atoms, 10 bands): from 4 s (348 irreducible k-points) to 10 s (991 irreducible k-points) on 4 vCPUs, summing to 26 s.", "Together these used 72 vCPU-minutes."]}}